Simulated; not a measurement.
{"formula": "Ca2Fe2Si2C", "space_group": "C2/m", "property": "surface energy and work function", "of": {"face": "(1 0 0)", "terminations": ["Ca, with C at 0.53 Å beneath it as cut", "Si, with Fe at 0.28 Å beneath it as cut"]}, "method": {"name": "r²SCAN on a slab", "program": "dft", "known_error": "In our r²SCAN tests on four faces of Fe and Ni, work functions were 0.25 to 1.0 eV too low, and Fe's mean surface energy matched measurement; other magnets' are untested."}, "notes": ["The slab was started in the crystal's magnetic order, and no other was tried at the face.", "The surface stress is rough: in our test on one face of a metal, it went from 0.8 to 1.9 N/m with the mesh and the thickness.", "The moments are sizes, for each element's outermost atoms, however deep those lie. Each is within a sphere whose radius is about 0.4 of its atom's shortest bond, so a change in that bond at the face changes the value by that alone.", "The cut breaks 21.6 Ca–Fe (3.03 to 3.28 Å), 18.0 Ca–Si (3.02 to 3.15 Å) and 3.6 Fe–C (1.77 Å) bonds per nm², for the two new faces together.", "The slab's two sides differ, so its energy and stress are their means, and any pair of numbers is in the order of the terminations.", "The slab is bare and stoichiometric. A learned potential (PET-OMat) chose its cut and starting positions, from which r²SCAN relaxed it, with its middle held. A reconstruction may have been missed, and no other thickness was tried.", "The remaining notes are on the crystal's structure and ground state.", "r²SCAN puts the magnetic metals Cr, Fe and Co too low in energy beside many of their compounds, so one that has been made can seem unstable, most of all where that element is among its competing phases.", "r²SCAN can give a metal moments that are too large, or that the real one lacks, and can choose the wrong order."], "values": {"mean_surface_energy_J_per_m2": 1.56, "work_function_eV": [2.55, 4.67], "mean_tensile_surface_stress_averaged_over_directions_N_per_m": 0.2, "outer_atoms_move_out_from_slab_middle_A": [{"Ca": 0.01}, {"Si": -0.13}], "moment_within_spheres_of_topmost_atoms_μB": [{"Fe": 1.14}, {"Fe": 2.39}], "their_moment_within_spheres_in_the_crystal_μB": [{"Fe": 1.13}, {"Fe": 1.13}]}, "structure": {"cell": {"a": 10.678, "b": 3.975, "c": 6.981, "beta": 130.8}, "sites": [["Ca", "4i", 0.4351, 0, 0.7029], ["Fe", "4i", 0.1976, 0, 0.0886], ["Si", "4i", 0.1631, 0, 0.7273], ["C", "2a", 0, 0, 0]], "relaxed_in": "r²SCAN", "starting_structure": "a calculated one, made by putting other elements into a structure from the Materials Project or the Crystallography Open Database and relaxing it with the learned potential PET-OMat", "slab": {"atoms": 21, "thickness_A": 12.1, "surface_cell": {"a": 3.98, "b": 6.98, "gamma": 90.0}}}, "ground_state": {"method": "r²SCAN", "program": "dft", "energy_above_hull_meV_per_atom": 65, "magnetic_order": "antiferromagnetic"}, "notes_on_the_results": {"notes": ["Another cut of this face gives 1.55 J/m², as the mean of its two sides.", "Another cut of this face gives 1.55 J/m²."]}, "run_times": {"this_property": ["The learned potential PET-OMat, first guess at the structure, which DFT may not use (7 atoms): 17 s on 4 vCPUs (Intel Xeon).", "The learned potential PET-OMat, screening and relaxations of candidate slabs, 3 runs (at most 96 atoms): from 36 s (1 face) to 3.0 min (15 faces) on 16 vCPUs (AMD EPYC), summing to 4.3 min.", "r²SCAN relaxation in a fixed cell, 5 runs (spin-polarised, cell with vacuum): from 43 s (14 atoms, 100 k-points, 5 steps) to 3.7 min (42 atoms, 30 k-points, 6 steps) on 16 vCPUs (AMD EPYC), summing to 10 min.", "r²SCAN single point, 10 runs (spin-polarised): from 39 s (14 atoms, 196 k-points, cell with vacuum) to 4.0 min (42 atoms, 56 k-points, cell with vacuum) on 16 vCPUs (AMD EPYC), summing to 21 min.", "Together these used 9.5 vCPU-hours.", "These runs were for 5 cuts of its faces together."]}}